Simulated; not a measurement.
{"material": "amorphous Ga₀.₆Be₀.₄O₀.₇₉N₀.₃₄ on GaN", "family": "amorphous insulators on GaN and silicon carbide", "design": {"channel": "GaN", "host": "Ga", "guest": "Be", "share": 0.4, "nitrogen": 0.3}, "what": "band alignment of amorphous Ga₀.₆Be₀.₄O₀.₇₉N₀.₃₄ on GaN(0001)", "method": "The line-up is the mean of 10 stacks in r²SCAN, and the insulator's edges are the median of 6 vibrating cells in dielectric-dependent PBE0. All were quenched with the learned potential PET-MAD. The channel's edges are HSE06's, with spin–orbit coupling. The code is our DFT code, but for the channel's lattice and spin–orbit shift and the permittivity, which are VASP's. The interfaces are abrupt, with no interlayer. A stack has a gap if r²SCAN gives it over 0.3 eV at its one k-point. The others are averaged in, and the barriers are unsound if they are the majority. The optical permittivity is from r²SCAN in VASP.", "check_against_measurements": {"summary": "Barriers for holes were compared with 18 photoemission values from three groups, mostly of simple oxides on GaN. A change of insulator within one group's values was 0.63 eV off, against 1.03 eV for predicting no change, but among the metal oxides alone it was hardly better than predicting no change. Barriers for electrons failed the same check (1.6 eV off, no better than no change), and oxynitrides, the interface's own dipole and the other properties are unchecked.", "properties": {"barrier for holes": {"bar": "missed, with an error in a change of 0.63 eV, where 0.5 was allowed and predicting no change gives 1.03", "least_change_taken_as_resolved": "0.65 eV"}}, "failed": {"barrier for electrons": "an error in a change of 1.63 eV, against a bar of 0.50 and 1.60 for predicting no change"}}, "known_limit": "Against 12 measured cases on GaN and SiC, ten of this method's conduction edges were within about 0.8 eV, as often high as low. MgO's was about 3 eV too low, and that of an oxide of Al and Ti 1.5 eV too high. So a change in the barrier for electrons between insulators was no better than predicting none.", "caveats": ["By our own rule, a cell is partly crystallised if its cations' strongest Bragg peak is over half a perfect crystal's. Glassy ones have 0.15 to 0.4 of it, and some lie between.", "The hybrid's gaps of these glasses can miss those of real films by about 2 eV either way. Silica's is 9.9 eV against a measured 8.9 (Afanas'ev and Stesmans, 2000), and MgO's barriers on GaN are 2.3 eV for holes and 0.1 for electrons, against a measured 1.2 and 2.8 (Supardan and colleagues, 2019)."], "against_photoemission": "This very pair wasn't compared. In the check's Ga₂O₃ on GaN, the insulator's conduction edge over the channel's valence edge is 0.38 eV below one group's measured value, and the barrier for holes is within 0.1 eV of one group's measured value. Nitrogen moves the valence edge, and this design may miss by another amount.", "percent_of_stacks_with_a_gap": 90.0, "channel_gap_ev": 3.154, "values": {"electron_barrier_ev": 0.901, "hole_barrier_ev": 0.38, "insulator_gap_ev": 4.435, "density_g_cm3": 4.182, "optical_permittivity": 3.559}, "standard_errors_of_sampling": {"electron_barrier_ev": 0.126, "hole_barrier_ev": 0.131, "insulator_gap_ev": 0.088, "density_g_cm3": 0.027, "optical_permittivity": 0.018}, "partly_crystallised_but_counted_with_the_rest": {"stacks": "0 of 10", "cells_of_the_glass": "0 of 6"}, "definitions": "The barrier for holes is the channel's valence edge less the insulator's, and that for electrons is the insulator's conduction edge less the channel's. By our own rule, the glass's valence edge passes over one filled level for every 20 anions, which in oxides usually puts it 0.2 to 0.7 eV under the highest, and with nitrogen can put it further. Its conduction edge passes over up to as many empty levels that are spread over fewer than ten atoms.", "run_times": ["r²SCAN and HSE06 on the channel's crystal in our DFT code (4 atoms): 11 s on 16 vCPUs (Intel Xeon).", "melt, quench and vibrations of the glass with PET-MAD, 6 runs (139 atoms): 2,991 to 3,067 s each on 4 vCPUs (AMD EPYC).", "r²SCAN relaxation of the glass in our DFT code, 6 runs (139 atoms): 211 to 377 s each on 16 vCPUs (AMD EPYC, Intel Xeon).", "levels of the glass in our DFT code, once with HSE06 and twice with dielectric-dependent PBE0, 6 runs (139 atoms): 405 to 695 s each on 16 vCPUs (AMD EPYC, Intel Xeon).", "melt and quench of the insulator on the channel with PET-MAD, 10 runs (325 atoms): 793 to 2,318 s each on 16 vCPUs (AMD EPYC, Intel Xeon).", "r²SCAN relaxation of the stack in our DFT code, 10 runs (415 atoms): 409 to 897 s each on 16 vCPUs (AMD EPYC, Intel Xeon)."]}